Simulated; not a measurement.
{"formula": "BaSr2Cr2O8", "space_group": "C2", "property": "band gap", "method": {"name": "HSE06, without phonons or spin–orbit coupling", "program": "dft", "known_error": "In our tests on 44 magnetic insulators of 3d metals, HSE06 missed the measured gap, mostly an edge of absorption, by 0.7 eV on average, and was usually too wide."}, "notes": ["The least direct gap is taken within one spin.", "HSE06's band edges were sought on its k-mesh, at points where the ground state's bands lie at or near their edges, and where its own levels pointed to a narrower gap. So a place that symmetry doesn't fix is usually taken from those bands, and is only rough.", "HSE06 can hold up moments and open a false gap in a compound that is really a metal, as many with one d electron or a mixed valence are.", "Coordinates of k are in the reciprocal axes of the conventional cell.", "The remaining notes are on the crystal's structure and ground state.", "r²SCAN+U can choose the wrong magnetic order, or give one to a crystal that really has none.", "With a U, an order of the d orbitals can distort a crystal far more than it really does."], "caution": "The crystal's structure or ground state is in some doubt; see the notes after the results.", "values": {"band_gap_eV": 2.27, "gap_type": "indirect", "valence_top_at": "zone-boundary point k = (0.5, 0.5, 0)", "conduction_bottom_at": "near k = (0.4, 0.26, 0.33)", "least_direct_gap_eV": 2.3, "least_direct_gap_at": "zone-boundary point k = (0.5, 0.5, 0)", "sizes_of_the_largest_moments_within_atomic_spheres_μB": {"Cr": 0.78}}, "structure": {"cell": {"a": 9.695, "b": 5.607, "c": 7.567, "beta": 115.17}, "sites": [["Ba", "2a", 0, 0, 0], ["Sr", "4c", 0.2042, 0.0135, 0.6134], ["Cr", "4c", 0.0916, 0.511, 0.7741], ["O", "4c", 0.0181, 0.2647, 0.3136], ["O", "4c", 0.0205, 0.7559, 0.3153], ["O", "4c", 0.1734, 0.5322, 0.0204], ["O", "4c", 0.2258, 0.5072, 0.6852]], "relaxed_in": "r²SCAN+U (U = 1 eV on Cr)", "starting_structure": "a calculated one, made by putting other elements into a structure from the Materials Project or the Crystallography Open Database and relaxing it with the learned potential PET-OMat"}, "ground_state": {"method": "r²SCAN+U", "program": "dft", "energy_above_hull_meV_per_atom": 1, "band_gap_eV": 0.5, "magnetic_order": "ferromagnetic", "kind_of_order_is_decided_in_this_method": false}, "notes_on_the_results": {"notes": ["Both edges belong to the majority spin.", "The remaining notes are on the crystal's structure and ground state.", "The crystal's relaxation began in space group R-3m with 13 atoms in the primitive cell, and didn't keep that symmetry.", "The magnetic order is undecided, since the lowest states are too close to rank with confidence.", "The gap depends on the order: in r²SCAN+U and on the same k-points, another state, with opposed spins and no net moment, has a gap that is 0.12 eV wider."]}, "run_times": {"this_property": ["HSE06 single point with band energies (13 atoms, 45 k-points, bands at 7 k-points, spin-polarised): 62 s on 16 vCPUs (AMD EPYC)."]}}